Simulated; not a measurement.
{"formula": "Mg2VAu8", "space_group": "C2/m", "property": "orbital make-up of the electronic states", "method": {"name": "r²SCAN, with Löwdin's projections of the states", "program": "our DFT code", "known_error": "In our tests on 61 crystals, our DFT code and VASP agreed within 0.05 eV on a centre and 1 point on a share nine times in ten, but another choice of orbitals often changes a share by 10 to 60% of itself, and typically moves a centre by 0.1 eV, or by 0.3 for an early metal's d and 0.7 for a metal's p."}, "notes": ["Our DFT code projects the states on free atoms' orbitals, made orthogonal by Löwdin's method, and our own script averages over energy, so counts and shares are approximate.", "A shell's centre is the mean energy of the middle 80% of its filled states, over all its element's atoms, and its marks are the means around their 10% and 90% points. Its count includes its share of the bonds, so a formally empty shell has one too.", "Energies are from the Fermi level, and states are counted down to −12 eV, or −17 for V 3d. A shell may have gaps between its marks, so its centre is a mean and needn't be a level. Weight in a distant band can pull a mark far out, and the centre too.", "Densities of states are of both spins, and are converged to about 5%, except beside narrow peaks and in dips. Those at the Fermi level are averaged over about 0.1 eV, so beside a steep edge they take in its tail.", "These states are calculated without spin–orbit coupling, which would split Au 5d.", "The remaining notes are on the crystal's structure and ground state.", "r²SCAN can give a metal moments that are too large, or that the real one lacks, and can choose the wrong order."], "caution": "Some of these results are doubtful; see the notes after them.", "values": {"filled_shells": {"V 3d": {"electrons_per_atom": 3.8, "centre_eV": -1.53, "lower_mark_eV": -5.2, "upper_mark_eV": -0.3}, "Au 5d": {"electrons_per_atom": 9.8, "centre_eV": -4.79, "lower_mark_eV": -6.5, "upper_mark_eV": -3.0}}, "states_at_the_fermi_level_per_eV_per_atom": 0.35, "mean_states_per_eV_per_atom_in_ranges_from_the_fermi_level": {"−1.5 to 0 eV": 0.41, "−0.3 to 0 eV": 0.36, "0 to 0.3 eV": 0.35, "0 to 1.5 eV": 0.37}, "shares_at_the_fermi_level_percent": {"V 3d": 32, "Au 5d": 15, "the rest": 54}, "states_at_the_fermi_level_per_eV_per_atom_of_its_element": {"V 3d": 1.23, "Au 5d": 0.071}}, "structure": {"cell": {"a": 14.654, "b": 4.11, "c": 6.552, "beta": 106.55}, "sites": [["Mg", "4i", 0.2784, 0, 0.3461], ["V", "2a", 0, 0, 0], ["Au", "4i", 0.0988, 0, 0.4482], ["Au", "4i", 0.177, 0, 0.9065], ["Au", "4i", 0.3582, 0, 0.8094], ["Au", "4i", 0.4592, 0, 0.2678]], "relaxed_in": "r²SCAN", "starting_structure": "a calculated one from the Alexandria database"}, "ground_state": {"method": "r²SCAN", "program": "our DFT code", "energy_above_hull_meV_per_atom": 48, "magnetic_order": "antiferromagnetic"}, "notes_on_the_results": {"notes": ["Within 1.5 eV of the Fermi level the density of states, per eV and atom and averaged over about 0.1 eV, is highest (0.52) at −0.90 eV. Within 1.5 eV of the Fermi level it is lowest (0.33) at +0.40 eV.", "The rest of the states lies in shells that aren't named, such as most elements' outer s, or in no orbital, as between the atoms. At the Fermi level it is so large that the named shells are a poor description. Most metals' empty p shells aren't projected on, so their neighbours' counts and shares take in part of that weight."]}, "run_times": {"this_property": ["Our DFT code, r²SCAN single point with density of states, with its SCF unconverged (22 atoms, 9×9×9 k-mesh, 17×17×17 k-mesh for the density of states, spin-polarised): 42 min on 16 vCPUs (Intel Xeon).", "Our DFT code, r²SCAN single point with density of states (22 atoms, 9×9×9 k-mesh, 17×17×17 k-mesh for the density of states, spin-polarised): 40 min on 32 vCPUs (Intel Xeon).", "Together these used 32 vCPU-hours."]}}